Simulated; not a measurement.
{"formula": "AgCrZrS4", "space_group": "P2_1/m", "property": "relaxed structure and formation energy", "method": {"name": "r²SCAN", "program": "dft", "known_error": "On magnetic metals in our tests, it missed measured formation enthalpies by 0.08 eV per atom and volumes by 2% on average. Its competing phases and elements may have used any of our builds. Put on one zero, their energies agreed within 0.13 meV per atom in nine of ten, but about one magnetic run in fifty ended in another state."}, "notes": ["A learned potential took the relaxation's first steps, and DFT finished it. No distortion of lower symmetry was looked for, except any that an order of spins or orbitals brings, so the crystal may be unstable against one.", "The hull is built from a list of measured and predicted phases of these elements, in the same method. Most of those were relaxed by a learned potential and then loosely by DFT, which in a few left the potential's cell as it was.", "In our tests the cohesive energies of 22 transition metals missed by 0.4 eV per atom on average, and a compound carries its elements' errors in proportion.", "The states at the Fermi level are averaged over about 0.1 eV.", "A label such as S1 counts that element's sites, in the structure's order.", "The formation energy is relative to fcc Ag, antiferromagnetic bcc Cr, ω-Zr (lower in r²SCAN than its usual form) and orthorhombic S₈.", "Without a U, r²SCAN can turn an insulating sulfide or selenide with moments into a metal, as r²SCAN did GaV₄S₈ in our tests, though most such metals had no gap in HSE06 either.", "r²SCAN can give a metal moments that are too large, or that the real one lacks, and can choose the wrong order."], "caution": "Some of these results are doubtful; see the notes after them.", "structure": {"cell": {"a": 6.205, "b": 3.606, "c": 12.668, "beta": 87.47}, "sites": [["Ag", "2e", 0.2297, 0.25, 0.2309], ["Cr", "2e", 0.2629, 0.25, 0.9919], ["Zr", "2e", 0.2489, 0.25, 0.5035], ["S", "2e", 0.5704, 0.25, 0.1057], ["S", "2e", 0.5751, 0.25, 0.6179], ["S", "2e", 0.9202, 0.25, 0.9037], ["S", "2e", 0.9284, 0.25, 0.3795]], "relaxed_in": "r²SCAN", "before_relaxation": {"source": "a calculated one from the Materials Project", "space_group": "P2_1/m", "cell": {"a": 6.193, "b": 3.604, "c": 12.747, "beta": 90.99}, "sites": [["Ag", "2e", 0.2459, 0.25, 0.2334], ["Cr", "2e", 0.2649, 0.25, 0.9915], ["Zr", "2e", 0.2471, 0.25, 0.5046], ["S", "2e", 0.5846, 0.25, 0.1053], ["S", "2e", 0.5909, 0.25, 0.6189], ["S", "2e", 0.909, 0.25, 0.9059], ["S", "2e", 0.9134, 0.25, 0.3773]]}}, "values": {"formation_energy_eV_per_atom": -1.12, "energy_above_hull_meV_per_atom": 73, "cohesive_energy_eV_per_atom": 4.53, "band_gap_eV": 0.0, "states_at_fermi_level_per_eV_per_atom": 0.3, "unenhanced_sommerfeld_coefficient_mJ_per_K2_per_mol_of_atoms": 0.7, "density_g_per_cm3": 4.45, "volume_Å3_per_atom": 20.23, "magnetic_order": "ferromagnetic", "kind_of_order_is_decided_in_this_method": false, "net_moment_μB_per_formula_unit": 2.86, "dimensions_of_bonding": 3, "is_polar": false, "nearest_neighbours_Å": {"Cr–S": 2.39, "Zr–S": 2.54, "Ag–S": 2.59}, "neighbours": {"Ag": "6 S (2 at 2.59, 2 at 2.68 and 2 at 2.93 Å) and 1 Cr at 3.03 Å [AgS₆ octahedron, uneven bonds, angles 76 to 102°]", "Cr": "6 S at 2.39 to 2.48 Å and 1 Ag at 3.03 Å [CrS₆ octahedron, angles 82 to 98°]", "Zr": "6 S at 2.54 to 2.59 Å [ZrS₆ octahedron]", "S1": "3 Cr (2 at 2.39 and 1 at 2.44 Å) and 1 Ag at 2.59 Å", "S2": "3 Zr (1 at 2.54 and 2 at 2.58 Å) and 2 Ag at 2.93 Å", "S3": "3 Cr (1 at 2.45 and 2 at 2.48 Å) and 2 Ag at 2.68 Å", "S4": "3 Zr (2 at 2.55 and 1 at 2.59 Å) and 1 Ag at 2.59 Å"}, "shortest_distances_of_other_pairs_Å": {"Ag–Zr": 3.46, "Cr–Cr": 3.46, "Zr–Zr": 3.58, "Ag–Ag": 3.61}, "lowest_mixture_of_other_formulas": [{"formula": "AgCrS2", "space_group": "R-3m", "share_of_atoms": 0.571, "formation_energy_eV_per_atom": -0.744, "structure_is_by_analogy": true}, {"formula": "ZrS2", "space_group": "P-3m1", "share_of_atoms": 0.429, "formation_energy_eV_per_atom": -1.793, "structure_is_from": "the Materials Project"}], "energy_above_that_mixture_meV_per_atom": 73}, "notes_on_the_results": {"notes": ["Through its 6 S, Ag shares faces with 1 Cr and 1 Zr, edges with 2 Ag, and corners with 6 Cr and 6 Zr. Through its 6 S, Cr shares a face with 1 Ag, edges with 6 Cr, and corners with 6 Ag. Through its 6 S, Zr shares a face with 1 Ag, edges with 6 Zr, and corners with 6 Ag.", "Another structure of this formula, one from the Materials Project in space group Imma, lies 67 meV per atom below the crystal. That structure has a formation energy of −1.188 eV per atom and 20.6 Å³ per atom, and is listed with 14 atoms in its primitive cell. On its own mesh of k-points, that structure's gap is 0.9 eV in r²SCAN (a full calculation may find another magnetic order, and a gap that differs by about 1 eV).", "The AgCrS₂ in the mixture lies 14 meV per atom below a measured form, which is in space group R3m (COD 1534298).", "The magnetic order is undecided, since the lowest states are too close to rank with confidence.", "It has no gap, as the valence and conduction bands overlap, by at least 0.37 eV."]}, "run_times": {"relaxation_and_ground_state": ["The learned potential PET-OMat, first guess at the structure, which DFT may not use (14 atoms): 8 s on 4 vCPUs (AMD EPYC).", "r²SCAN single point (14 atoms, 32 k-points, spin-polarised): 16 s on 4 vCPUs (Intel Xeon).", "r²SCAN single point, 19 runs: from 12 s (14 atoms, 160 k-points, light settings) to 1.8 min (28 atoms, 168 k-points, spin-polarised) on 16 vCPUs (Intel Xeon), summing to 15 min.", "r²SCAN relaxation (14 atoms, 144 k-points, spin-polarised, 6 steps): 29 s on 16 vCPUs (Intel Xeon).", "r²SCAN single point with band energies, 3 runs (14 atoms, 336 k-points, spin-polarised): from 41 s (bands at 29 k-points) to 76 s (bands at 240 k-points) on 16 vCPUs (Intel Xeon), summing to 2.8 min.", "Together these used 5.0 vCPU-hours."]}}